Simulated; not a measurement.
{"formula": "I", "space_group": "Cmce", "property": "sound speeds, the Debye temperature, and rough estimates of the thermal conductivity", "method": {"name": "Christoffel's equation for sound, starting from the crystal as relaxed in revPBE", "program": "dft", "in_general": "The elastic constants, from strained cells in the ground state's own method, give the speeds and the Debye temperature. Cahill's model gives the conductivity of a glass, and Slack's formula a rough one for the crystal, with no scattering calculated and the anharmonicity guessed from Poisson's ratio. In our test on 51 measured crystals, with r²SCAN's elastic constants, Slack's was typically off by a factor of 2.6, either way. The ground state's own program gives the stresses. Our own scripts fit the elastic constants to them, and apply the published formulas."}, "caution": "Some of these results are doubtful; see the notes after them.", "values": {"longitudinal_sound_speed_of_a_polycrystal_in_km/s": null, "shear_sound_speed_of_a_polycrystal_in_km/s": null, "Debye_mean_of_the_sound_speeds_in_km/s": null, "highest_sound_speed_in_any_direction_in_km/s": null, "lowest_sound_speed_in_any_direction_in_km/s": null, "acoustic_impedance_of_a_polycrystal_in_MRayl": null, "Debye_temperature_from_the_elastic_constants_in_K": null, "least_lattice_thermal_conductivity_at_300_K_by_Cahill's_model_in_W/(m_K)": null, "lattice_thermal_conductivity_at_300_K_by_Slack's_formula_in_W/(m_K)": null}, "structure": {"cell": {"a": 12.596, "b": 4.911, "c": 9.904}, "sites": [["I", "8f", 0, 0.1463, 0.121]], "relaxed_in": "revPBE", "starting_structure": "a measured one from the Crystallography Open Database"}, "notes_on_the_results": {"notes": ["Sound, from the elastic constants by the DFT code's revPBE: there are no speeds to give.", "Elastic constants in GPa (atoms relaxed under strains of about 1%, x along a and y in the plane of a and b): C₁₁ = 0.2, C₁₂ = 0.0, C₁₃ = 0.0, C₂₂ = 5.8, C₂₃ = 4.7, C₃₃ = 11.7, C₄₄ = 8.2, C₅₅ = 0.0, C₆₆ = 0.0.", "No moduli are given, since the strain ε₆ costs too little to tell whether the crystal is mechanically stable."], "on_the_method": {"caveats": ["Its layers, chains or molecules are all but unbound in this functional, so its volume probably depends on where the relaxation stopped."]}}, "run_times": {"this_calculation": ["revPBE relaxation in a fixed cell for the elastic constants, 7 runs (4 atoms, 72 k-points): from 7 s (1 step) to 22 s (3 steps) on 4 vCPUs, summing to 97 s."]}}